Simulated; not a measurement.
{"formula": "In2(SO4)3·5H2O", "space_group": "P-1", "property": "spin–orbit splittings at the band edges", "method": {"name": "r²SCAN with spin–orbit coupling", "program": "dft", "known_error": "In our tests on 11 semiconductors with no atom heavier than tellurium, r²SCAN's split-off energies were typically 5% under the measured ones (in Carrier and Wei, arXiv:cond-mat/0403409), while its gaps are usually too narrow, and its spin splittings have had only one test against measurement (Sakano et al., arXiv:1205.3005)."}, "notes": ["The bands, and so the gap, were made self-consistent with spin–orbit coupling, with no atom moved.", "The crystal has an inversion, which with time reversal keeps every level twofold, so no band's spins are split.", "Coordinates of k are in the reciprocal axes of the conventional cell.", "The remaining notes are on the crystal's structure and ground state.", "The gap in r²SCAN+rVV10 is typically 20 to 30% too narrow, by our tests."], "structure": {"cell": {"a": 5.62, "b": 10.728, "c": 11.366, "alpha": 88.53, "beta": 88.45, "gamma": 79.38}, "sites": [["In", "1a", 0, 0, 0], ["In", "1b", 0, 0, 0.5], ["In", "2i", 0.4106, 0.3869, 0.2575], ["H", "2i", 0.1247, 0.616, 0.1668], ["H", "2i", 0.1532, 0.6202, 0.3085], ["H", "2i", 0.2357, 0.6074, 0.9283], ["H", "2i", 0.3021, 0.5869, 0.5524], ["H", "2i", 0.3413, 0.9387, 0.1613], ["H", "2i", 0.3475, 0.8123, 0.0928], ["H", "2i", 0.3707, 0.4659, 0.8984], ["H", "2i", 0.3699, 0.4473, 0.6072], ["H", "2i", 0.4046, 0.9518, 0.3674], ["H", "2i", 0.4292, 0.8188, 0.4373], ["S", "2i", 0.1252, 0.2922, 0.4948], ["S", "2i", 0.2141, 0.2693, 0.0096], ["S", "2i", 0.3051, 0.912, 0.747], ["O", "2i", 0.0243, 0.6669, 0.0323], ["O", "2i", 0.1153, 0.6698, 0.4487], ["O", "2i", 0.1133, 0.9953, 0.6804], ["O", "2i", 0.1356, 0.3748, 0.3883], ["O", "2i", 0.1587, 0.1593, 0.4551], ["O", "2i", 0.2199, 0.5795, 0.2348], ["O", "2i", 0.2221, 0.2931, 0.1378], ["O", "2i", 0.2114, 0.8872, 0.8672], ["O", "2i", 0.2465, 0.1297, 0.9933], ["O", "2i", 0.2377, 0.8873, 0.1236], ["O", "2i", 0.3408, 0.9065, 0.4344], ["O", "2i", 0.3198, 0.3037, 0.5759], ["O", "2i", 0.3463, 0.5558, 0.8721], ["O", "2i", 0.3647, 0.7877, 0.6873], ["O", "2i", 0.4131, 0.3136, 0.9444], ["O", "2i", 0.399, 0.5349, 0.6126], ["O", "2i", 0.4811, 0.0289, 0.2473]], "relaxed_in": "r²SCAN+rVV10", "starting_structure": "a calculated one from the Materials Project"}, "values": {"r²SCAN_gap_without_the_coupling_eV": 5.1, "r²SCAN_gap_with_the_coupling_eV": 5.1, "valence_top_at": "near k = (0.29, −0.21, 0)", "conduction_bottom_at": "Γ", "valence_spin_splitting_meV": 0, "valence_spin_splitting_coefficient_α_eV_Å": 0, "conduction_spin_splitting_meV": 0, "conduction_spin_splitting_coefficient_α_eV_Å": 0}, "ground_state": {"method": "r²SCAN+rVV10", "program": "dft", "energy_above_hull_meV_per_atom": 0, "magnetic_order": "none"}, "notes_on_the_results": {"notes": ["Without the coupling, neither edge is a threefold level that lies clear of the other bands, so no split-off energy is given."]}, "run_times": {"this_property": ["r²SCAN single point, 2 runs (64 atoms): 12 s (16 k-points) and 28 s (64 k-points) on 16 vCPUs (AMD EPYC).", "r²SCAN single point with band energies, 2 runs (64 atoms, 16 k-points): 17 s (bands at 22 k-points) and 41 s (bands at 79 k-points) on 16 vCPUs (AMD EPYC).", "r²SCAN+SOC single point with band energies (64 atoms, 16 k-points, with a search for the band edges over many further k-points): 49 s on 16 vCPUs (AMD EPYC).", "Together these used 39 vCPU-minutes."]}}